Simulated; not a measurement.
{"formula": "ZnBeSe2", "space_group": "Pmn2_1", "property": "electronic permittivity and Born charges", "method": {"name": "HSE06 perturbation theory, with the ions held, on the structure from r²SCAN", "program": "dft", "known_error": "In our tests of HSE06 on 19 crystals without moments, the electronic permittivity was typically 2% from the measured one, and at worst 35% too low."}, "notes": ["The indices and the reflectance, at normal incidence, hold well below the gap and above the vibrations, and the polarisability is by Clausius and Mossotti's relation. A single permittivity is a mean over directions, and the single index and the reflectance follow from the mean electronic permittivity. The principal indices are listed lowest first, and the birefringence is their spread.", "Tensors have x along a and y in the plane of a and b, and a Born tensor is that of the atom at its site's listed position, with a row for each direction of the field. An element's sites are numbered in the structure's order.", "The structure's stability wasn't tested in HSE06.", "The remaining notes are on the crystal's structure and ground state.", "The gap in r²SCAN is typically 20 to 30% too narrow, by our tests."], "values": {"electronic_permittivity": 5.83, "refractive_index": 2.41, "principal_refractive_indices": [2.402, 2.408, 2.431], "birefringence": 0.029, "reflectance_below_the_gap": 0.172, "electronic_polarisability_Å3_per_formula_unit": 11.7, "electronic_permittivity_tensor": [[5.77, 0, 0], [0, 5.91, 0], [0, 0, 5.8]], "born_charges_e": [{"site": "Zn", "mean": 1.99, "tensor": [[1.93, 0, 0], [0, 2.03, 0.04], [0, -0.09, 1.99]]}, {"site": "Be", "mean": 1.71, "tensor": [[1.75, 0, 0], [0, 1.7, 0], [0, 0.14, 1.69]]}, {"site": "Se1", "mean": -1.8, "tensor": [[-1.87, 0, 0], [0, -1.71, 0.07], [0, 0.07, -1.82]]}, {"site": "Se2", "mean": -1.89, "tensor": [[-1.81, 0, 0], [0, -2.02, -0.11], [0, -0.09, -1.85]]}]}, "structure": {"cell": {"a": 3.816, "b": 7.675, "c": 5.412}, "sites": [["Zn", "2a", 0, 0.1361, 0], ["Be", "2a", 0, 0.6157, 0.0029], ["Se", "2a", 0, 0.3917, 0.2704], ["Se", "2a", 0, 0.8602, 0.2243]], "relaxed_in": "r²SCAN", "starting_structure": "a calculated one from the Alexandria database"}, "ground_state": {"method": "r²SCAN", "program": "dft", "energy_above_hull_meV_per_atom": 20, "magnetic_order": "none"}, "run_times": {"this_property": ["HSE06 single point (8 atoms, 36 k-points): 14 s on 16 vCPUs (AMD EPYC).", "HSE06 DFPT permittivity and Born charges with their ground state (8 atoms, 36 k-points, further k-points of its own for the field's response): 3.1 min on 16 vCPUs (AMD EPYC).", "Together these used 53 vCPU-minutes."]}}